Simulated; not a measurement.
{"formula": "Ba2H2BrCl", "space_group": "P4mm", "property": "effective masses", "method": {"name": "r²SCAN without spin–orbit coupling or phonons, as the bare bands' conductivity masses, averaged over each edge's carriers at 300 K", "program": "The DFT code and BoltzTraP2 26.3.1", "known_error": "In our tests against HSE06 with spin–orbit coupling, r²SCAN's mean masses were 8% off for the electrons of 12 semiconductors and 13% off for the holes of nine, which were mostly too light."}, "notes": ["A carrier's mass is the harmonic mean over directions.", "The distance to the next band is the least at one k-point, among the states within 0.1 eV of the edge.", "The remaining notes are on the crystal's structure and ground state.", "The gap in r²SCAN is typically 20 to 30% too narrow, by our tests."], "structure": {"cell": {"a": 4.477, "c": 7.334}, "sites": [["Ba", "1a", 0, 0, 0], ["Ba", "1b", 0.5, 0.5, 0.4], ["H", "2c", 0.5, 0, 0.2009], ["Br", "1a", 0, 0, 0.5479], ["Cl", "1b", 0.5, 0.5, 0.8599]], "relaxed_in": "r²SCAN", "starting_structure": "a calculated one from the Open Quantum Materials Database"}, "values": {"electron_mass_mₑ": 0.55, "electron_masses_by_direction_mₑ": {"in the ab plane": 0.47, "along c": 0.84}, "electron_density_of_states_mass_mₑ": 0.56, "effective_density_of_conduction_states_at_300_K_per_cm3": 1.1e+19, "conduction_bottom_at": "Z", "distance_to_the_next_conduction_band_eV": 1.02, "hole_mass_mₑ": 1.5, "hole_masses_by_direction_mₑ": {"in the ab plane": 4.9, "along c": 0.6}, "hole_density_of_states_mass_mₑ": 2.2, "effective_density_of_valence_states_at_300_K_per_cm3": 8.5e+19, "valence_top_at": "Z", "distance_to_the_next_valence_band_eV": 0.38}, "ground_state": {"method": "r²SCAN", "program": "dft", "energy_above_hull_meV_per_atom": 6, "magnetic_order": "none"}, "run_times": {"this_property": ["r²SCAN single point with band energies, 3 runs (6 atoms, 75 k-points): from 6 s (bands at 123 k-points) to 10 s (bands at 140 k-points) on 4 vCPUs (AMD EPYC), summing to 23 s.", "r²SCAN single point with band energies, 2 runs (6 atoms, 75 k-points, bands at 320 k-points): 8 s each on 16 vCPUs (AMD EPYC).", "BoltzTraP2, band interpolation and Boltzmann transport (6 atoms, 3 bands, 281 irreducible k-points): 4 s on 4 vCPUs (Intel Xeon).", "Together these used 6.1 vCPU-minutes."]}}